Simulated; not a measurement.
{"capacitor": "A film of tetragonal (P4mm) PbTiO₃ (001), 17 cation planes thick, ending in TiO₂, at the polar bulk's lattice, on SrO-ended SrRuO₃(001) and under SrO-ended SrMoO₃(001)", "model": "It's a periodic stack at 0 K, which starts as one domain with abrupt, coherent interfaces, though the search may move their outermost anions. The two electrodes' slabs touch across the cell's boundary, which shorts the capacitor. The cell's area is 15.0 Å², each plane has 1 of the film's cations, and the electrodes are strained onto it. All but three planes at each face of the film move sideways as one, so in its middle the octahedra can't tilt, nor the film polarise in its plane. Each electrode is centred on the fourfold axis of a simple perovskite's cell, and the stack is held to whatever symmetry it has.", "method": "Plane-wave PAW DFT in VASP 6.6.1 at 520 eV, with 6 irreducible k-points, Gaussian smearing of 0.15 eV and no spin. For each face the learned potential PET-MAD proposed structures, from the registries that keep a simple perovskite's fourfold axis, at one orientation of the electrode. PET-MAD alone chose the two electrodes' registry on each other. The whole stack's atoms and its third cell vector were then relaxed in r²SCAN+rVV10, with PET-MAD proposing the steps. Every other method is a single point on that structure. A barrier is the distance from the Fermi level to the film's band edge, extrapolated to its outermost cations along the straight line of the electrostatic potential at its middle's atoms, whose slope is the field. In a polar (001) fluorite that line is fitted with a tail from each face, which falls to 31% a plane, so its field is the one that the middle would have without the faces' distortions. r²SCAN+rVV10's edges are those of a crystal that repeats the film's middle, on a Γ-centred mesh and without spin–orbit coupling. Each other method's edges are those, moved by its difference from r²SCAN+rVV10 in the bulk. r²SCAN+rVV10, PBEsol, LDA and RPBE, whose gaps are too small, are each self-consistent in the whole stack, as is TASK, whose gap is wider. The values with HSE06's edges keep r²SCAN+rVV10's potential and Fermi level in the stack. HSE06's shift of the bulk's edges is calculated with the PAW file Pb_d, and everything else with Pb_d_GW. The polarisation is the Berry phase of the crystal that repeats the middle, and the displacement field adds the electrons' response to the film's field, by PBEsol's optical permittivity. A layer's offset is null where it lacks a fifth or more of the bulk's anions. A contact is a pair within 1.2 times the sum of its covalent radii, and isn't a bond where anions lie between two metals.", "known_errors": "These ideal interfaces miss our marks against measured ones, which are rough, oxidised and full of defects. Our 52 barriers with HSE06's edges are a mean of 0.6 eV (28%) off, counting three that we couldn't calculate as wholly wrong, and their changes between electrodes 0.47 eV (94%), with 71% of signs right. In GaN the Fermi level always came out too near the valence band, by up to 1.2 eV. In our own tests, HSE06 in the whole stack differed from its edges alone by a mean of 0.15 eV, and by up to 0.7 (25%). An electrode twice as thick moved two stacks' barriers by up to 0.07 eV (3%), and Quantum ESPRESSO matched VASP's PBEsol barriers to a mean of 0.01 eV (under 1%). The barriers' changes on switching also miss our mark. Eight are a mean of 0.7 eV (130%) from measured ones, which is worse than guessing no change. SrRuO₃'s screening length on BaTiO₃ is 2.1 and 3.4 times two measured ones. An electrode twice as thick moved two stacks' changes by 0.05 eV (14 and 10%). Faces of nearly the same energy can have very different barriers, and the search can miss a lower one. Between HfO₂, Hf₀.₅Zr₀.₅O₂ and ZrO₂ on one electrode, beyond the usual shift between those films, 30% of the barriers differed by over 0.25 eV (14% of their mean), and the worst by 2.5 eV, which can reverse the change on switching. So such a difference may come from the face that was found, and not from the film or electrode.", "numerical_checks": {"polarised_upwards": "The relaxation took 18 DFT points, and left a largest force of 0.011 eV/Å. A single point with spin, repeated with a tighter tolerance as it hadn't settled, ended with moments of up to 1.36 µB, on Ru, and an energy 0.779 eV a cell lower. A finer k-mesh moves PBEsol's barriers by up to 0.095 eV (5.6% of its gap), and the voltage across the film from 0.903 to 0.816 V (by 10%). Spin moves r²SCAN+rVV10's barriers by up to 0.049 eV (2.4% of its gap), and the voltage across the film from 1.089 to 1.152 V (by 6%).", "polarised_downwards": "The relaxation took 12 DFT points, and left a largest force of 0.024 eV/Å. A single point with spin ended with moments of up to 1.36 µB, on Ru, and an energy 0.674 eV a cell lower. A finer k-mesh moves PBEsol's barriers by up to 0.088 eV (5.2% of its gap), and the voltage across the film from 0.976 to 0.898 V (by 8%). Spin moves r²SCAN+rVV10's barriers by up to 0.031 eV (1.5% of its gap), and the voltage across the film from 1.178 to 1.210 V (by 3%)."}, "doubts": ["Some of these results are doubtful; see the notes after them."], "the_film's_bulk": {"lattice": "stress-free", "atoms_in_its_cell": 5, "that_cell's_r²SCAN+rVV10_edges_A": [3.879, 3.879, 4.179], "angles_deg": [90.0, 90.0, 90.0], "gaps_eV": {"r²SCAN+rVV10": 2.04, "PBEsol": 1.7, "LDA": 1.64, "RPBE": 1.78, "TASK": 2.55, "HSE06": 2.94}, "the_polar_phase's_r²SCAN+rVV10_polarisation_across_the_film_uC_per_cm2": 91.8, "its_PBEsol_optical_permittivity": 6.77}, "the_bottom_electrode": {"crystal": "cubic perovskite SrRuO₃", "face": "SrO-ended SrRuO₃(001)", "r²SCAN+rVV10_bulk_a_b_c_A": [3.919, 3.919, 3.919], "principal_strains_to_fit_the_film_percent": [-1.0, -1.0], "atomic_planes": 7, "atoms_in_its_first_plane": {"Sr": 1, "O": 1}}, "the_top_electrode": {"crystal": "cubic perovskite SrMoO₃", "face": "SrO-ended SrMoO₃(001)", "r²SCAN+rVV10_bulk_a_b_c_A": [3.982, 3.982, 3.982], "principal_strains_to_fit_the_film_percent": [-2.6, -2.6], "atomic_planes": 7, "atoms_in_its_first_plane": {"Sr": 1, "O": 1}}, "polarised_upwards": {"outcome": "Its polarisation reversed.", "between_the_outermost_cation_planes_A": 32.47, "barriers_at_the_bottom_and_top_eV": {"HSE06's edges on r²SCAN+rVV10's line-up": {"for_electrons": [1.28], "for_holes": [1.59]}, "r²SCAN+rVV10": {"for_electrons": [-0.33, 0.76], "for_holes": [2.31, 1.22]}, "PBEsol": {"for_electrons": [-0.32, 0.59], "for_holes": [1.95, 1.04]}, "LDA": {"for_electrons": [-0.31, 0.54], "for_holes": [1.88, 1.03]}, "RPBE": {"for_electrons": [-0.31, 0.63], "for_holes": [2.03, 1.08]}, "TASK": {"for_electrons": [-0.35, 0.95], "for_holes": [2.83, 1.53]}, "PBEsol_on_a_finer_k-mesh": {"for_electrons": [-0.22, 0.6], "for_holes": [1.85, 1.03]}, "r²SCAN+rVV10_with_spin": {"for_electrons": [-0.34, 0.81], "for_holes": [2.32, 1.17]}}, "r²SCAN+rVV10_in_the_middle": {"upward_polarisation_of_its_structure_at_no_field_uC_per_cm2": -69.2, "upward_displacement_field_uC_per_cm2": -67.2, "strain_across_the_film_percent": -2.7}, "r²SCAN+rVV10_cation_planes_from_the_bottom": {"height_A": [0.0, 1.92, 4.04, 5.96, 8.09, 10.02, 12.15, 14.09, 16.22, 18.15, 20.28, 22.22, 24.35, 26.28, 28.41, 30.35, 32.47], "cations'_offset_above_their_layer's_anions_A": [-0.19, -0.3, -0.24, -0.31, -0.25, -0.32, -0.25, -0.32, -0.25, -0.31, -0.25, -0.32, -0.25, -0.31, -0.25, -0.31, -0.28], "that_offset_in_the_bulk_A": [0.34, 0.47, 0.34, 0.47, 0.34, 0.47, 0.34, 0.47, 0.34, 0.47, 0.34, 0.47, 0.34, 0.47, 0.34, 0.47, 0.34], "states_at_the_Fermi_level_per_eV_and_cation": [0.29, 0.0046, 0.34, 0.0028, 0.1, 0.00092, 0.0066, 0.00013, 9.6e-05, 1.4e-05, 2.1e-06, 2.4e-06, 9.2e-06, 2e-05, 0.00022, 0.00056, 0.01], "cations'_mean_Bader_charge_e": [2.27, 1.43, 2.3, 1.43, 2.3, 1.43, 2.31, 1.43, 2.3, 1.43, 2.3, 1.43, 2.31, 1.43, 2.3, 1.43, 2.3]}, "r²SCAN+rVV10_interfaces": {"bottom": {"outermost_cations_to_the_electrode's_first_plane_A": 1.94, "that_plane's_buckling_A": 0.27, "outermost_non-metals'_heights_beyond_those_cations_A": {"O": [-0.19, -0.19]}, "contacts_from_the_film_to_the_electrode": [{"pair": "Ti–O", "per_nm2": 6.6, "shortest_and_mean_A": [1.8, 1.8]}, {"pair": "O–Sr", "per_nm2": 26.6, "shortest_and_mean_A": [2.98, 2.98]}, {"pair": "Ti–Sr", "per_nm2": 26.6, "shortest_and_mean_A": [3.44, 3.44]}, {"pair": "Pb–Sr", "per_nm2": 6.6, "shortest_and_mean_A": [4.0, 4.0]}], "the_film_is_reconstructed_here": "Its atoms under the outermost cations lie up to 0.6 Å from the bulk's sites.", "Bader_charge_of_the_electrode's_nearer_half_e_per_nm2": -0.29, "outermost_non-metals'_mean_Bader_charges_e": {"O": -1.29}, "search": "Of 2 structures relaxed on PET-MAD, no other was distinct and low enough to try in DFT."}, "top": {"outermost_cations_to_the_electrode's_first_plane_A": 2.09, "that_plane's_buckling_A": 0.33, "outermost_non-metals'_heights_beyond_those_cations_A": {"O": [0.28, 0.28]}, "contacts_from_the_film_to_the_electrode": [{"pair": "Ti–O", "per_nm2": 6.6, "shortest_and_mean_A": [2.26, 2.26]}, {"pair": "O–Sr", "per_nm2": 26.6, "shortest_and_mean_A": [2.54, 2.54]}, {"pair": "Ti–Sr", "per_nm2": 26.6, "shortest_and_mean_A": [3.35, 3.35]}, {"pair": "Pb–Sr", "per_nm2": 6.6, "shortest_and_mean_A": [4.05, 4.05]}], "Bader_charge_of_the_electrode's_nearer_half_e_per_nm2": 3.24, "outermost_non-metals'_mean_Bader_charges_e": {"O": -1.29}, "search": "Of 2 structures relaxed on PET-MAD, no other was distinct and low enough to try in DFT."}}, "r²SCAN+rVV10_structure": {"formula": "Ti9O46Pb8Sr8Mo3Ru3", "cell_A": [[3.879, 0.0, 0.0], [0.0, 3.879, 0.0], [1.939, 1.939, 63.031]], "atoms_x_y_z_A": "O 1.94 1.94 -14.02; Sr 0.00 0.00 -13.70; Ru 1.94 1.94 -11.97; O 0.00 1.94 -11.95; O 1.94 0.00 -11.95; O 1.94 1.94 -9.91; Sr 0.00 0.00 -9.89; Ru 1.94 1.94 -7.91; O 0.00 1.94 -7.89; O 1.94 0.00 -7.89; Sr 0.00 0.00 -5.95; O 1.94 1.94 -5.87; Ru 1.94 1.94 -3.89; O 0.00 1.94 -3.79; O 1.94 0.00 -3.79; Sr 0.00 0.00 -2.08; O 1.94 1.94 -1.80; Ti 1.94 1.94 0.00; O 1.94 0.00 0.19; O 0.00 1.94 0.19; Pb 0.00 0.00 1.92; O 1.94 1.94 2.21; Ti 1.94 1.94 4.04; O 1.94 0.00 4.28; O 0.00 1.94 4.28; Pb 0.00 0.00 5.96; O 1.94 1.94 6.27; Ti 1.94 1.94 8.09; O 1.94 0.00 8.34; O 0.00 1.94 8.34; Pb 0.00 0.00 10.02; O 1.94 1.94 10.34; Ti 1.94 1.94 12.15; O 1.94 0.00 12.40; O 0.00 1.94 12.40; Pb 0.00 0.00 14.09; O 1.94 1.94 14.40; Ti 1.94 1.94 16.22; O 1.94 0.00 16.47; O 0.00 1.94 16.47; Pb 0.00 0.00 18.15; O 1.94 1.94 18.47; Ti 1.94 1.94 20.28; O 1.94 0.00 20.53; O 0.00 1.94 20.53; Pb 0.00 0.00 22.22; O 1.94 1.94 22.54; Ti 1.94 1.94 24.35; O 1.94 0.00 24.60; O 0.00 1.94 24.60; Pb 0.00 0.00 26.28; O 1.94 1.94 26.60; Ti 1.94 1.94 28.41; O 1.94 0.00 28.66; O 0.00 1.94 28.66; Pb 0.00 0.00 30.35; O 1.94 1.94 30.67; Ti 1.94 1.94 32.47; O 1.94 0.00 32.75; O 0.00 1.94 32.75; Sr 0.00 0.00 34.40; O 1.94 1.94 34.73; Mo 1.94 1.94 36.65; O 0.00 1.94 36.72; O 1.94 0.00 36.72; Sr 0.00 0.00 38.63; O 1.94 1.94 38.69; Mo 1.94 1.94 40.69; O 0.00 1.94 40.70; O 1.94 0.00 40.70; O 1.94 1.94 42.70; Sr 0.00 0.00 42.71; O 0.00 1.94 44.73; O 1.94 0.00 44.73; Mo 1.94 1.94 44.76; Sr 0.00 0.00 46.67; O 1.94 1.94 46.80"}}, "polarised_downwards": {"outcome": "It stays polar, with 78% of the bulk's polarisation across its middle.", "between_the_outermost_cation_planes_A": 32.57, "barriers_at_the_bottom_and_top_eV": {"HSE06's edges on r²SCAN+rVV10's line-up": {"for_electrons": [1.33], "for_holes": [1.55]}, "r²SCAN+rVV10": {"for_electrons": [-0.37, 0.81], "for_holes": [2.35, 1.17]}, "PBEsol": {"for_electrons": [-0.35, 0.63], "for_holes": [1.99, 1.01]}, "LDA": {"for_electrons": [-0.34, 0.59], "for_holes": [1.92, 0.99]}, "RPBE": {"for_electrons": [-0.35, 0.68], "for_holes": [2.07, 1.05]}, "TASK": {"for_electrons": [-0.39, 1.01], "for_holes": [2.88, 1.48]}, "PBEsol_on_a_finer_k-mesh": {"for_electrons": [-0.26, 0.64], "for_holes": [1.9, 1.0]}, "r²SCAN+rVV10_with_spin": {"for_electrons": [-0.37, 0.84], "for_holes": [2.35, 1.14]}}, "r²SCAN+rVV10_in_the_middle": {"upward_polarisation_of_its_structure_at_no_field_uC_per_cm2": -71.4, "upward_displacement_field_uC_per_cm2": -69.2, "strain_across_the_film_percent": -2.4}, "r²SCAN+rVV10_cation_planes_from_the_bottom": {"height_A": [0.0, 1.92, 4.04, 5.97, 8.1, 10.04, 12.18, 14.12, 16.26, 18.2, 20.34, 22.28, 24.42, 26.36, 28.49, 30.44, 32.57], "cations'_offset_above_their_layer's_anions_A": [-0.19, -0.3, -0.25, -0.32, -0.26, -0.33, -0.26, -0.33, -0.26, -0.33, -0.26, -0.33, -0.26, -0.33, -0.26, -0.33, -0.29], "that_offset_in_the_bulk_A": [-0.34, -0.47, -0.34, -0.47, -0.34, -0.47, -0.34, -0.47, -0.34, -0.47, -0.34, -0.47, -0.34, -0.47, -0.34, -0.47, -0.34], "states_at_the_Fermi_level_per_eV_and_cation": [0.3, 0.0051, 0.4, 0.0033, 0.14, 0.0012, 0.0073, 0.00015, 7.1e-05, 1.7e-05, 1.9e-06, 2.6e-06, 7.8e-06, 1.8e-05, 0.00019, 0.00053, 0.0095], "cations'_mean_Bader_charge_e": [2.27, 1.43, 2.29, 1.43, 2.3, 1.43, 2.3, 1.43, 2.3, 1.43, 2.3, 1.43, 2.3, 1.43, 2.3, 1.43, 2.29]}, "r²SCAN+rVV10_interfaces": {"bottom": {"outermost_cations_to_the_electrode's_first_plane_A": 1.94, "that_plane's_buckling_A": 0.27, "outermost_non-metals'_heights_beyond_those_cations_A": {"O": [-0.19, -0.19]}, "contacts_from_the_film_to_the_electrode": [{"pair": "Ti–O", "per_nm2": 6.6, "shortest_and_mean_A": [1.8, 1.8]}, {"pair": "O–Sr", "per_nm2": 26.6, "shortest_and_mean_A": [2.98, 2.98]}, {"pair": "Ti–Sr", "per_nm2": 26.6, "shortest_and_mean_A": [3.44, 3.44]}, {"pair": "Pb–Sr", "per_nm2": 6.6, "shortest_and_mean_A": [3.99, 3.99]}], "Bader_charge_of_the_electrode's_nearer_half_e_per_nm2": -0.28, "outermost_non-metals'_mean_Bader_charges_e": {"O": -1.29}, "search": "Of 2 structures relaxed on PET-MAD, no other was distinct and low enough to try in DFT."}, "top": {"outermost_cations_to_the_electrode's_first_plane_A": 2.11, "that_plane's_buckling_A": 0.35, "outermost_non-metals'_heights_beyond_those_cations_A": {"O": [0.29, 0.29]}, "contacts_from_the_film_to_the_electrode": [{"pair": "Ti–O", "per_nm2": 6.6, "shortest_and_mean_A": [2.28, 2.28]}, {"pair": "O–Sr", "per_nm2": 26.6, "shortest_and_mean_A": [2.54, 2.54]}, {"pair": "Ti–Sr", "per_nm2": 26.6, "shortest_and_mean_A": [3.35, 3.35]}, {"pair": "Pb–Sr", "per_nm2": 6.6, "shortest_and_mean_A": [4.06, 4.06]}], "Bader_charge_of_the_electrode's_nearer_half_e_per_nm2": 3.32, "outermost_non-metals'_mean_Bader_charges_e": {"O": -1.3}, "search": "Of 2 structures relaxed on PET-MAD, no other was distinct and low enough to try in DFT."}}, "r²SCAN+rVV10_structure": {"formula": "Ti9O46Pb8Sr8Ru3Mo3", "cell_A": [[3.879, 0.0, 0.0], [0.0, 3.879, 0.0], [1.939, 1.939, 63.107]], "atoms_x_y_z_A": "O 1.94 1.94 -13.98; Sr 0.00 0.00 -13.66; Ru 1.94 1.94 -11.93; O 0.00 1.94 -11.91; O 1.94 0.00 -11.91; O 1.94 1.94 -9.88; Sr 0.00 0.00 -9.86; Ru 1.94 1.94 -7.89; O 0.00 1.94 -7.87; O 1.94 0.00 -7.87; Sr 0.00 0.00 -5.93; O 1.94 1.94 -5.86; Ru 1.94 1.94 -3.88; O 0.00 1.94 -3.78; O 1.94 0.00 -3.78; Sr 0.00 0.00 -2.07; O 1.94 1.94 -1.80; Ti 1.94 1.94 0.00; O 1.94 0.00 0.19; O 0.00 1.94 0.19; Pb 0.00 0.00 1.92; O 1.94 1.94 2.21; Ti 1.94 1.94 4.04; O 1.94 0.00 4.28; O 0.00 1.94 4.28; Pb 0.00 0.00 5.97; O 1.94 1.94 6.29; Ti 1.94 1.94 8.10; O 1.94 0.00 8.36; O 0.00 1.94 8.36; Pb 0.00 0.00 10.04; O 1.94 1.94 10.37; Ti 1.94 1.94 12.18; O 1.94 0.00 12.44; O 0.00 1.94 12.44; Pb 0.00 0.00 14.12; O 1.94 1.94 14.45; Ti 1.94 1.94 16.26; O 1.94 0.00 16.52; O 0.00 1.94 16.52; Pb 0.00 0.00 18.20; O 1.94 1.94 18.53; Ti 1.94 1.94 20.34; O 1.94 0.00 20.60; O 0.00 1.94 20.60; Pb 0.00 0.00 22.28; O 1.94 1.94 22.61; Ti 1.94 1.94 24.42; O 1.94 0.00 24.68; O 0.00 1.94 24.68; Pb 0.00 0.00 26.36; O 1.94 1.94 26.69; Ti 1.94 1.94 28.49; O 1.94 0.00 28.76; O 0.00 1.94 28.76; Pb 0.00 0.00 30.44; O 1.94 1.94 30.77; Ti 1.94 1.94 32.57; O 1.94 0.00 32.86; O 0.00 1.94 32.86; Sr 0.00 0.00 34.50; O 1.94 1.94 34.85; Mo 1.94 1.94 36.76; O 0.00 1.94 36.84; O 1.94 0.00 36.84; Sr 0.00 0.00 38.75; O 1.94 1.94 38.81; Mo 1.94 1.94 40.81; O 0.00 1.94 40.82; O 1.94 0.00 40.82; O 1.94 1.94 42.82; Sr 0.00 0.00 42.83; O 0.00 1.94 44.85; O 1.94 0.00 44.85; Mo 1.94 1.94 44.88; Sr 0.00 0.00 46.79; O 1.94 1.94 46.92"}}, "notes_on_the_results": {"doubts": ["With the film polarised upwards, it didn't keep its starting state throughout. Its polarisation reversed.", "With the film polarised upwards, in r²SCAN+rVV10 a band edge at a face is past the Fermi level, so carriers have spilled into the film. ", "With the film polarised downwards, in r²SCAN+rVV10 a band edge at a face is past the Fermi level, so carriers have spilled into the film. "]}, "run_times": ["r²SCAN+rVV10 relaxation of the film's bulk crystal in VASP (5 atoms): 538 s on 32 vCPUs (AMD EPYC).", "r²SCAN+rVV10, PBEsol, LDA, RPBE, TASK band edges of the film's bulk crystal in VASP (5 atoms): 48 s on 32 vCPUs (AMD EPYC).", "r²SCAN+rVV10, HSE06 band edges of the film's bulk crystal in VASP (5 atoms): 689 s on 32 vCPUs (AMD EPYC).", "r²SCAN+rVV10 Berry phases and PBEsol optical permittivity of the film's bulk crystal in VASP (5 atoms): 880 s on 32 vCPUs (AMD EPYC).", "r²SCAN+rVV10 relaxation of an electrode's bulk crystal in VASP, 2 runs (5 atoms): 350 to 482 s each on 16 vCPUs (AMD EPYC).", "search for an interface's structure with the learned potential PET-MAD, 4 runs (35 atoms): 38 to 52 s each on 8 vCPUs (AMD EPYC, Intel Xeon).", "search for the contact between two electrodes with the learned potential PET-MAD (34 atoms): 61 s on 32 vCPUs (AMD EPYC).", "first relaxation of a capacitor with the learned potential PET-MAD, 2 runs (77 atoms): 15 to 22 s each on 8 vCPUs (AMD EPYC).", "r²SCAN+rVV10 relaxation of a capacitor in VASP, with steps from PET-MAD, 7 runs (77 atoms): 1,121 to 4,270 s each on 32 vCPUs (AMD EPYC, Intel Xeon).", "r²SCAN+rVV10 single point of a capacitor in VASP, with Bader charges by critic2, 4 runs (77 atoms): 630 to 862 s each on 32 vCPUs (AMD EPYC, Intel Xeon).", "PBEsol, LDA, RPBE single points of a capacitor in VASP, 2 runs (77 atoms): 807 to 824 s each on 32 vCPUs (AMD EPYC, Intel Xeon).", "PBEsol single point of a capacitor in VASP, 2 runs (77 atoms): 571 to 804 s each on 32 vCPUs (AMD EPYC, Intel Xeon).", "r²SCAN+rVV10 single point of a capacitor with spin in VASP, 2 runs (77 atoms): 1,915 to 3,038 s each on 32 vCPUs (AMD EPYC, Intel Xeon).", "tighter r²SCAN+rVV10 single point of a capacitor with spin in VASP (77 atoms): 7,791 s on 32 vCPUs (Intel Xeon).", "TASK single point of a capacitor in VASP, 2 runs (77 atoms): 647 to 991 s each on 32 vCPUs (AMD EPYC).", "r²SCAN+rVV10 band edges and Berry phase of a crystal that repeats the film's middle in VASP, 2 runs (5 atoms): 104 to 112 s each on 32 vCPUs (AMD EPYC, Intel Xeon)."]}